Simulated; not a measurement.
{"formula": "BiPdSbO6", "space_group": "P312", "property": "Seebeck coefficient against doping and temperature", "of": {"carriers": "holes"}, "method": {"name": "Boltzmann equation at a constant relaxation time, on r²SCAN's bands with spin–orbit coupling", "program": "The DFT code and BoltzTraP2 26.3.1", "known_error": "In our tests on 18 doped crystals with gaps under 1 eV in r²SCAN, it missed 76 measured coefficients by 24 μV/K in the median, and nine in ten by under 100."}, "notes": ["BoltzTraP2 interpolated the bands from 151 k-points that symmetry leaves distinct, and misses further points near the edges by about 1 meV.", "Each mass is that of one parabolic band with as many holes and the same conductivity or Seebeck coefficient. Those are of the holes alone, and count the undoped crystal's own among them.", "The values without an axis are for grains of all orientations side by side.", "While one sign of carrier conducts, the coefficient depends on how the relaxation time changes with energy, and not on its length. The second set of values has scattering in proportion to the density of states, which in doped crystals missed measurements by more, nearly always falling short, and sometimes had the wrong sign.", "Doping only moves the Fermi level in the static crystal's bands, which is crude at 10²¹ per cm³. Phonon drag and polarons are left out, and whether the crystal can be so doped or so heated isn't calculated.", "The remaining notes are on the crystal's structure and ground state.", "In our tests on compounds of Rh, Ir, Pd, Pt or Au with oxygen or a halogen, the gap in r²SCAN was typically 30 to 50% narrower than HSE06's, which may itself be too wide.", "With spin–orbit coupling a gap in r²SCAN is usually too narrow, so it needn't be nearer the real one than the gap without."], "caution": "Some of these results are doubtful; see the notes after them.", "structure": {"cell": {"a": 5.238, "c": 4.995}, "sites": [["Bi", "1a", 0, 0, 0], ["Pd", "1d", "1/3", "2/3", 0.5], ["Sb", "1f", "2/3", "1/3", 0.5], ["O", "6l", -0.001, 0.364, 0.2809]], "relaxed_in": "r²SCAN", "starting_structure": "a calculated one, made by putting other elements into a structure from the Materials Project or the Crystallography Open Database and relaxing it with the learned potential PET-OMat"}, "values": {"net_doping_per_cm3": [1e+18, 1e+19, 1e+20, 1e+21], "seebeck_coefficient_microvolt_per_K": {"300 K": [645, 447, 254, 103], "600 K": [739, 542, 346, 161], "900 K": [156, 570, 388, 195]}, "seebeck_coefficient_with_scattering_by_density_of_states_microvolt_per_K": {"300 K": [592, 394, 201, 54], "600 K": [662, 482, 287, 116], "900 K": [-491, 361, 335, 151]}, "seebeck_coefficient_by_axis_microvolt_per_K": {"a": {"300 K": [668, 470, 276, 114], "600 K": [759, 562, 365, 176], "900 K": [63, 581, 405, 209]}, "c": {"300 K": [630, 432, 239, 92], "600 K": [722, 525, 328, 146], "900 K": [282, 558, 371, 178]}}, "conductivity_over_relaxation_time_1e18_per_ohm_m_s": {"300 K": [0.013, 0.13, 1.4, 13], "600 K": [0.013, 0.13, 1.3, 13], "900 K": [0.026, 0.12, 1.2, 11]}, "conductivity_over_relaxation_time_by_axis_1e18_per_ohm_m_s": {"a": {"300 K": [0.0079, 0.079, 0.82, 9.8], "600 K": [0.0091, 0.091, 0.92, 9.6], "900 K": [0.022, 0.093, 0.91, 9.1]}, "c": {"300 K": [0.025, 0.25, 2.4, 21], "600 K": [0.021, 0.21, 2.1, 19], "900 K": [0.033, 0.18, 1.7, 16]}}, "undoped_seebeck_coefficient_microvolt_per_K": {"600 K": -434, "900 K": -299}, "undoped_seebeck_coefficient_with_scattering_by_density_of_states_microvolt_per_K": {"600 K": -780, "900 K": -523}, "undoped_seebeck_coefficient_by_axis_microvolt_per_K": {"a": {"600 K": -546, "900 K": -361}, "c": {"600 K": -243, "900 K": -190}}, "undoped_conductivity_over_relaxation_time_1e18_per_ohm_m_s": {"600 K": 0.00083, "900 K": 0.03}, "undoped_conductivity_over_relaxation_time_by_axis_1e18_per_ohm_m_s": {"a": {"600 K": 0.00079, "900 K": 0.029}, "c": {"600 K": 0.00093, "900 K": 0.033}}, "undoped_carriers_of_each_sign_per_cm3": {"600 K": 1.4e+16, "900 K": 5.7e+17}, "fermi_level_below_the_valence_band_top_eV": {"300 K": [-0.13, -0.07, 0.0, 0.1], "600 K": [-0.31, -0.19, -0.07, 0.08], "900 K": [-0.51, -0.34, -0.16, 0.04]}, "conductivity_mass_in_electron_masses": {"300 K": [2.1, 2.1, 2.1, 2.1], "600 K": [2.2, 2.2, 2.2, 2.2], "900 K": [2.4, 2.4, 2.4, 2.5]}, "seebeck_mass_in_electron_masses": {"300 K": [3.2, 3.2, 3.3, 3.7], "600 K": [3.4, 3.4, 3.4, 3.4], "900 K": [3.2, 3.2, 3.2, 3.1]}, "highest_power_factor_over_relaxation_time_1e10_W_per_m_K2_s": {"300 K": 14, "600 K": 33, "900 K": 43}, "doping_at_that_power_factor_per_cm3": {"300 K": 1e+21, "600 K": 1e+21, "900 K": 1e+21}, "seebeck_coefficient_at_that_power_factor_microvolt_per_K": {"300 K": 103, "600 K": 161, "900 K": 195}, "gap_of_these_bands_eV": 0.93}, "ground_state": {"method": "r²SCAN", "program": "dft", "energy_above_hull_meV_per_atom": 0, "magnetic_order": "none"}, "notes_on_the_results": {"notes": ["The undoped crystal's own electrons and holes change the coefficient by 10 μV/K or more up to 10¹⁹ per cm³ at 900 K, and the second set's often at heavier doping and lower temperature too. Those values hang on the gap, and on giving electrons and holes the same relaxation time. r²SCAN usually makes a gap too narrow. HSE06 gives these bands a gap of 1.62 eV.", "The bands have a gap of 0.93 eV, against a gap of 1.21 eV without spin–orbit coupling.", "Within 0.3 eV of their top, the valence bands have maxima at a point near k = (0.67, −0.33, 0.08) (2 valleys, in one spin–orbit branch) and at A (one valley, 0.07 eV lower). Here k is in the reciprocal axes of the conventional cell. Valleys with a barrier of under 15 meV between them count as one. Where the coupling parts the spins, a valley that is named for a point may lie beside it.", "The undoped values hang on the gap, and the coefficient above all on the assumption that electrons and holes have the same relaxation time. At 600 K they hold only for a perfect crystal, since a real one's defects can outnumber so few carriers. At 300 K the gap is too wide for the sums to give them.", "The highest power factor is sought among the dopings of 10¹⁷ to 10²¹ per cm³ that give the coefficient the carriers' own sign, and leave the Fermi level within 0.5 eV of the gap. At 300, 600 and 900 K it is still rising at one of those limits."]}, "run_times": {"this_property": ["r²SCAN+SOC single point with band energies, 2 runs (9 atoms, 96 k-points): 14 s (bands at 52 k-points) and 20 s (bands at 139 k-points) on 16 vCPUs (Intel Xeon).", "BoltzTraP2, band interpolation and Boltzmann transport (9 atoms, 12 bands, 151 irreducible k-points): 7 s on 4 vCPUs (AMD EPYC).", "BoltzTraP2, band interpolation and search for valleys (9 atoms, 12 bands, 151 irreducible k-points): 3 s on 4 vCPUs (AMD EPYC).", "Together these used 9.7 vCPU-minutes."]}}